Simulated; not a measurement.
{"formula": "AgCd2AlS4", "space_group": "I-42m", "property": "point defect", "of": {"defect": "Al on Cd's site"}, "method": {"name": "HSE06 supercell at one k-point, with the atoms held where r²SCAN left them after a search in PBEsol, and corrected for its size", "program": "VASP 6.6.1, with our DFT code for the band gap and the permittivities, and pydefect 0.10.1 for the correction"}, "notes": ["Charges from +1 to −1 were calculated, in a supercell of 48 atoms whose images lie 10.7 Å apart. There, at one mean-value k-point, away from Γ, VASP relaxed ten defect structures with PBEsol, and then, with r²SCAN, the best at each charge that the defect held. A relaxation stops, often at its first step in the second functional, once it is predicted to gain under 4 meV more in the first or 8 meV in the second, and that gain is counted. One that runs out of steps may have up to 50 meV left. The size correction (after Kumagai and Oba) uses a static permittivity of 8.3 to 8.6 by axis.", "Only the nearest neighbours are listed, so longer bonds may be left out.", "The remaining notes are on the crystal's structure and ground state.", "r²SCAN puts Cu's and Ag's filled d levels too high, so such a compound's gap is typically 0.6 to 1.1 eV too narrow, and can close."], "caution": "Some of these results are doubtful; see the notes after them.", "structure": {"cell": {"a": 5.818, "c": 10.997}, "sites": [["Ag", "2a", 0, 0, 0], ["Cd", "4d", 0, 0.5, 0.25], ["Al", "2b", 0, 0, 0.5], ["S", "8i", 0.2271, 0.2271, 0.3843]], "relaxed_in": "r²SCAN", "starting_structure": "a calculated one, made by putting other elements into a structure from the Materials Project or the Crystallography Open Database and relaxing it with the learned potential PET-OMat"}, "values": {"host_band_gap_eV": 2.47, "stable_charges": [1, 0], "transition_levels": [{"charges": "+1/0", "above_valence_band_eV": 2.43, "below_conduction_band_eV": 0.04, "kind": "shallow donor"}]}, "ground_state": {"method": "r²SCAN", "program": "our DFT code", "energy_above_hull_meV_per_atom": 0, "magnetic_order": "none"}, "notes_on_the_results": {"notes": ["VASP then ran HSE06 on two of the defect's structures and on the perfect cell, with the atoms held. Those are the states that were stable in r²SCAN or might become so, and the hybrid hasn't tested any other charge. The valence-band top is the perfect cell's highest level, moved by r²SCAN's step from its k-point to the true top, and the gap of 2.5 eV is HSE06's by our DFT code.", "As the Fermi level rises through the gap, the defect's charge goes from +1 to 0. (+1/0) is shallow: no deeper state of its electron was found, and a hydrogen-like model with a calculated band mass of 0.21 free-electron masses binds it by roughly 0.04 eV. No negative state was found to be stable in the gap.", "Counting from the valence-band top, the study from r²SCAN's energies, in the same gap, has (+1/0) shallow, about 0.04 eV from the conduction-band bottom by a hydrogen-like model.", "At a charge of +1, it has 4 S at 2.29 Å, where Cd had 4 S at 2.54 Å.", "In HSE06 some of the charge is in a band at a charge of 0, so that state is left out.", "At a charge of −1 the extra electrons spread widely from each of the search's usual starting structures that settled in PBEsol, whose conduction band lies too low. So three distorted starting structures were relaxed again at a k-point where that band lies 0.79 eV higher. The lowest structure that kept those electrons localised was relaxed in r²SCAN at the usual k-point, and kept them there too.", "These further numbers aren't settled. A state at a charge of 0 isn't counted, since some of the charge is in a band. If it is counted, then by HSE06's own states, at +1 and 0, (+1/0) lies 0.51 eV inside the conduction band. The energy of so spread an electron depends on the cell. At its one k-point, the perfect crystal's lowest empty level lies 0.89 eV above the conduction-band bottom, and the electron gains up to 0.12 eV by exchange with itself.", "A shallow level's depth isn't the hybrid's own, since the model takes its mass and permittivity from the study in r²SCAN. HSE06 often makes so wide a gap too narrow, by a few tenths of an eV or, in the widest, by over 2 eV, so levels may lie further from one edge or both than is given, and one just inside the true gap may be missed."], "on_the_method": {"known_error": "This sort of defect wasn't checked systematically, but donors' levels deeper than 0.1 eV were 0.3 eV from measured ones on average, and anion vacancies' 0.5 eV."}}, "run_times": {"this_property": ["Our DFT code, r²SCAN single point (8 atoms, 75 k-points): 7 s on 4 vCPUs (AMD EPYC).", "Our DFT code, HSE06 single point with band energies (8 atoms, 75 k-points, bands at 2 k-points): 58 s on 16 vCPUs (AMD EPYC).", "Our DFT code, r²SCAN single point with band energies (8 atoms, 5×5×5 k-mesh, bands at 4 k-points): 8 s on 4 vCPUs (AMD EPYC).", "Our DFT code, r²SCAN DFPT Γ-point phonons, permittivity and Born charges with their ground state (8 atoms, 75 k-points, further k-points of its own for the field's response): 75 s on 4 vCPUs (Intel Xeon 6975P-C).", "pydefect, finite-size charge corrections, 11 runs: 2 s each on 4 vCPUs (AMD EPYC), summing to 22 s.", "Its runs, timed or not, include those on the perfect crystal, and the semilocal search for the defect's structures."]}}